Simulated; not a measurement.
{"formula": "ZnSnAsP", "space_group": "R3m", "property": "second-order optical susceptibility", "method": {"name": "r²SCAN perturbation theory to third order, for the electrons at low frequency with the ions held", "program": "The DFT code, with our own scripts for the figures over directions", "known_error": "The error of these figures isn't known, since our tests against measurement counted no such run."}, "notes": ["The response has local fields but no excitons, and keeps r²SCAN's own gap, which is about 0.2 eV on its k-mesh, though a mesh can miss the band edges.", "The values leave out spin–orbit coupling."], "caution": "Some of these results are doubtful; see the notes after them.", "values": {"powder_d_pm_per_V": null, "largest_d_with_pump_and_harmonic_polarised_alike_pm_per_V": null}, "structure": {"cell": {"a": 4.062, "c": 20.121}, "sites": [["Zn", "3a", 0, 0, 0], ["Sn", "3a", 0, 0, 0.4767], ["As", "3a", 0, 0, 0.8699], ["P", "3a", 0, 0, 0.3538]], "relaxed_in": "r²SCAN", "starting_structure": "a calculated one from the Alexandria database"}, "ground_state": {"method": "r²SCAN", "program": "dft", "energy_above_hull_meV_per_atom": 39, "magnetic_order": "none"}, "notes_on_the_results": {"notes": ["This run failed a check, so its figures are only in these notes, as calculated, and aren't given as values. In r²SCAN the gap is only 0.24 eV, under our limit of 0.3 eV, below which a response of third order may be far off. In r²SCAN the least direct gap is only 0.24 eV, under our limit of 0.7 eV, below which a response of third order depends strongly on the gap, and may not be converged.", "d = χ⁽²⁾/2 in pm/V, with x along a and z along c: d₂₂ = +385, d₃₁ = +150, d₃₃ = −97.5, and symmetry gives the rest.", "Kurtz and Perry's root mean square over orientations, as for a powder, is 301 pm/V. With the pump and its harmonic polarised alike, d reaches 455 pm/V, at θ = 73° from z and φ = −30° from x.", "The electrons' refractive index at low frequency is 3.607 for light polarised across c and 3.597 along it. Miller's ratio, the powder's d over the cube of the mean susceptibility of 12.0, is 0.175 pm/V. The run bounds its own numerical error at 0.20 pm/V in an entry of d.", "The remaining notes are on the crystal's structure and ground state.", "In r²SCAN, a gap as narrow as this crystal's is often half the real one, or less."]}, "run_times": {"this_property": ["r²SCAN DFPT Raman tensors and χ⁽²⁾ with their ground state (4 atoms, 6×6×6 k-mesh, 11×11×11 k-mesh for the density and further k-points of its own for the field's response): 4.9 min on 16 vCPUs (AMD EPYC)."]}}